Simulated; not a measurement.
{"formula": "Na2AgAlAs2", "space_group": "Ibam", "property": "band gap", "method": {"name": "HSE06, without phonons or spin–orbit coupling, but for the values that name the coupling", "program": "dft", "known_error": "In our tests on 80 compounds of Cu or Ag, HSE06 missed the measured gap by 0.35 eV on average, and was usually too narrow."}, "values": {"band_gap_eV": 1.12, "gap_type": "direct", "valence_top_at": "Γ", "conduction_bottom_at": "Γ", "least_direct_gap_eV": 1.12, "band_gap_with_spin_orbit_eV": 1.11}, "structure": {"cell": {"a": 5.884, "b": 14.101, "c": 6.111}, "sites": [["Na", "8j", 0.2135, 0.1752, 0], ["Ag", "4a", 0, 0, 0.25], ["Al", "4b", 0.5, 0, 0.25], ["As", "8j", 0.2094, 0.3885, 0]], "relaxed_in": "r²SCAN", "starting_structure": "a calculated one, made by putting other elements into a structure from the Materials Project or the Crystallography Open Database and relaxing it with the learned potential PET-OMat"}, "ground_state": {"method": "r²SCAN", "program": "dft", "energy_above_hull_meV_per_atom": 0, "band_gap_eV": 0.93, "magnetic_order": "none"}, "notes_on_the_results": {"notes": ["The gap with spin–orbit coupling is HSE06's, less the 0.01 eV that the coupling takes from the gap in r²SCAN on this structure."]}, "run_times": {"this_property": ["HSE06 single point with band energies (12 atoms, 64 k-points, bands at 3 k-points): 31 s on 16 vCPUs (Intel Xeon).", "r²SCAN+SOC single point with band energies (12 atoms, 64 k-points, with a search for the band edges over many further k-points): 31 s on 16 vCPUs (Intel Xeon).", "Together these used 17 vCPU-minutes.", "Of these, the runs added for a study of the band edges with spin–orbit coupling (methods run: r²SCAN+SOC) used 8.3 vCPU-minutes.", "A calculation may also rest on runs that weren't added for it."]}}